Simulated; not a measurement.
{"formula": "C11H11ClN2O4", "space_group": "P2_1", "property": "spin–orbit splittings at the band edges", "method": {"name": "r²SCAN with spin–orbit coupling", "program": "dft", "known_error": "In our tests on 11 semiconductors with no atom heavier than tellurium, r²SCAN's split-off energies were typically 5% under the measured ones (in Carrier and Wei, arXiv:cond-mat/0403409), while its gaps are usually too narrow, and its spin splittings have had only one test against measurement (Sakano et al., arXiv:1205.3005)."}, "notes": ["The bands, and so the gap, were made self-consistent with spin–orbit coupling, with no atom moved.", "Coordinates of k are in the reciprocal axes of the conventional cell.", "The remaining notes are on the crystal's structure and ground state.", "In a crystal of molecules, the gap in r²SCAN+rVV10 was typically 35 to 45% narrower than by G₀W₀ in our tests."], "structure": {"cell": {"a": 9.061, "b": 4.678, "c": 12.879, "beta": 94.4}, "sites": [["C", "2a", 0.0409, 0, 0.118], ["C", "2a", 0.0978, 0.3342, 0.8568], ["C", "2a", 0.1507, 0.589, 0.5083], ["C", "2a", 0.1514, 0.5144, 0.7009], ["C", "2a", 0.1992, 0.5238, 0.4111], ["C", "2a", 0.2011, 0.4362, 0.5965], ["C", "2a", 0.2422, 0.5099, 0.8727], ["C", "2a", 0.3009, 0.3042, 0.4048], ["C", "2a", 0.2996, 0.2103, 0.5875], ["C", "2a", 0.3505, 0.1443, 0.4916], ["C", "2a", 0.3626, 0.3249, 0.9264], ["H", "2a", 0.073, 0.7627, 0.5154], ["H", "2a", 0.0733, 0.6947, 0.696], ["H", "2a", 0.1027, 0.1299, 0.8972], ["H", "2a", 0.1537, 0.6215, 0.1081], ["H", "2a", 0.1595, 0.6419, 0.3422], ["H", "2a", 0.226, 0.6987, 0.9204], ["H", "2a", 0.2552, 0.9401, 0.0925], ["H", "2a", 0.3346, 0.0812, 0.655], ["H", "2a", 0.4277, -0.0292, 0.4836], ["H", "2a", 0.4538, 0.2568, 0.7903], ["H", "2a", 0.4673, 0.56, 0.1025], ["O", "2a", 0.0405, 0.2634, 0.1141], ["O", "2a", 0.0882, 0.2739, 0.7474], ["O", "2a", 0.276, 0.5883, 0.7705], ["O", "2a", 0.3621, 0.2829, 0.0216], ["N", "2a", 0.16, 0.8386, 0.1067], ["N", "2a", 0.4585, 0.2063, 0.8665], ["Cl", "2a", 0.3709, 0.2279, 0.2861]], "relaxed_in": "r²SCAN+rVV10", "starting_structure": "a measured one from the Crystallography Open Database"}, "values": {"r²SCAN_gap_without_the_coupling_eV": 3.77, "r²SCAN_gap_with_the_coupling_eV": 3.77, "valence_top_at": "near k = (0.17, 0.5, 0.42)", "conduction_bottom_at": "zone-boundary point k = (0, 0, 0.5)", "valence_spin_splitting_meV": 0, "conduction_spin_splitting_meV": 0, "conduction_spin_splitting_coefficient_α_eV_Å": "under 0.05"}, "ground_state": {"method": "r²SCAN+rVV10", "program": "dft", "energy_above_hull_meV_per_atom": 255, "magnetic_order": "none"}, "notes_on_the_results": {"notes": ["Without the coupling, neither edge is a threefold level that lies clear of the other bands, so no split-off energy is given.", "Spins at the valence edge: the band's two branches lie within 1 meV of each other. At the zone-boundary point k = (0, 0.5, 0.5) the level is fourfold, or nearly, so no one linear coefficient describes it.", "Spins at the conduction edge: the band's two branches lie within 1 meV of each other. Near the zone-boundary point k = (0, 0, 0.5) they have no splitting that is linear in k, or one with a coefficient under 0.05 eV Å.", "The remaining notes are on the crystal's structure and ground state.", "Its volume ends 7% smaller than in the measured structure from which it began. The calculation leaves out thermal and zero-point expansion."]}, "run_times": {"this_property": ["r²SCAN single point, 2 runs (58 atoms): 7 s (24 k-points) and 34 s (72 k-points) on 16 vCPUs.", "r²SCAN single point with band energies, 2 runs (58 atoms, 24 k-points): 32 s (bands at 29 k-points) and 40 s (bands at 55 k-points) on 16 vCPUs (Intel Xeon).", "r²SCAN+SOC single point with band energies (58 atoms, 24 k-points, with a search for the band edges over many further k-points): 1.7 min on 16 vCPUs (AMD EPYC).", "Together these used 58 vCPU-minutes."]}}